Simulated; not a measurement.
{"formula": "LiCaTiF6", "space_group": "Cc", "property": "Bader charges", "method": {"name": "r²SCAN+U (U = 1.4 eV on Ti), with Bader's analysis of the density", "program": "our DFT code", "known_error": "In our tests on over 100 crystals, our DFT code's and VASP's mean charges of an element differed by 0.01 e in the median, and by about 0.3 e at most, in perchlorates, where our DFT code's match a calculation with all the electrons."}, "notes": ["A Bader charge is not an oxidation state: in a salt it's usually smaller, and in an alloy it also counts how the atoms share the space.", "Our own script averages the atoms' charges, and gives any maximum of the density on a bond between two like atoms of a non-metal or metalloid to those atoms.", "The remaining notes are on the crystal's structure and ground state.", "In our tests on five chlorides and bromides, the gap in r²SCAN with a U was up to 1.5 eV too narrow. We have tested no fluoride, whose gap may be several eV too narrow.", "r²SCAN+U can choose the wrong magnetic order, or give one to a crystal that really has none.", "A U can give moments to a compound with one d electron that really has none, as it does the metal SrVO₃, and VO₂, whose ions really pair.", "With a U, an order of the d orbitals can distort a crystal far more than it really does."], "caution": "The crystal's structure or ground state is in some doubt; see the notes after the results.", "values": {"mean_charges_e": {"Li": 0.92, "Ca": 1.71, "Ti": 2.2, "F": -0.81}, "mean_basin_volumes_Å3": {"Li": 2.9, "Ca": 12.0, "Ti": 8.0, "F": 15.1}}, "structure": {"cell": {"a": 5.201, "b": 8.924, "c": 9.792, "beta": 90.18}, "sites": [["Li", "4a", 0, 0.1701, 0], ["Ca", "4a", 0.0108, 0.4993, 0.2499], ["Ti", "4a", 0.0076, 0.1661, 0.5], ["F", "4a", 0.1548, 0.0066, 0.6092], ["F", "4a", 0.1817, 0.323, 0.6129], ["F", "4a", 0.1847, 0.3242, 0.1105], ["F", "4a", 0.328, 0.1723, 0.3884], ["F", "4a", 0.3395, 0.1817, 0.8907], ["F", "4a", 0.3594, 0.4985, 0.3883]], "relaxed_in": "r²SCAN+U (U = 1.4 eV on Ti)", "starting_structure": "a calculated one from the Alexandria database"}, "ground_state": {"method": "r²SCAN+U", "program": "our DFT code", "energy_above_hull_meV_per_atom": 13, "magnetic_order": "ferromagnetic", "kind_of_order_is_decided_in_this_method": false}, "notes_on_the_results": {"notes": ["The remaining notes are on the crystal's structure and ground state.", "The crystal's relaxation began in space group P-31c with 18 atoms in the primitive cell, and didn't keep that symmetry.", "The magnetic order is undecided, since the lowest states are too close to rank with confidence."]}, "run_times": {"this_property": ["Our DFT code, r²SCAN+U single point with Bader charges (18 atoms, 180 k-points, spin-polarised): 41 s on 16 vCPUs (AMD EPYC)."]}}